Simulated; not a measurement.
{"formula": "Na4SrHg3F12", "space_group": "Im-3", "property": "electric field gradients and quadrupole couplings", "method": {"name": "r²SCAN", "program": "dft", "known_error": "These runs use's own PAW data, which differ from the ground state's."}, "notes": ["The gradients are for atoms at rest. Vzz is the tensor's principal value of largest size. A coupling is the size of eQVzz/h, for the isotope's tabulated quadrupole moment Q (Stone, IAEA, INDC(NDS)-0833, 2021).", "Spin–orbit coupling is left out, which can move the gradients at and beside Hg. In our tests it moved some heavy elements' by next to nothing, and Bi's in Bi₂Se₃ by over half.", "We haven't compared a gradient at Hg with measurement, so the known error doesn't cover it.", "The remaining notes are on the crystal's structure and ground state.", "The gap of a halide in r²SCAN is typically 25 to 35% too narrow, by our tests."], "values": {"sites": {"Na": {"Vzz_1e21_V_per_m2": -0.52, "asymmetry": 0.0, "isotope": "23Na", "quadrupole_coupling_size_MHz": 1.31, "highest_NQR_line_MHz": 0.657}, "Sr": {"Vzz_1e21_V_per_m2": 0.0}, "Hg": {"Vzz_1e21_V_per_m2": 55.1, "asymmetry": 0.22, "Vzz_axis": "along ⟨100⟩", "isotope": "201Hg", "quadrupole_coupling_size_MHz": 516, "highest_NQR_line_MHz": 260}, "F": {"Vzz_1e21_V_per_m2": 8.57, "asymmetry": 0.21}}}, "structure": {"cell": {"a": 8.262}, "sites": [["Na", "8c", 0.25, 0.25, 0.25], ["Sr", "2a", 0, 0, 0], ["Hg", "6b", 0, 0.5, 0.5], ["F", "24g", 0, 0.1683, 0.2924]], "relaxed_in": "r²SCAN", "starting_structure": "a calculated one from the Alexandria database"}, "ground_state": {"method": "r²SCAN", "program": "dft", "energy_above_hull_meV_per_atom": 48, "magnetic_order": "none"}, "run_times": {"this_property": ["r²SCAN single point with electric field gradients (20 atoms, 6×6×6 k-mesh): 14 s on 4 vCPUs (Intel Xeon)."]}}